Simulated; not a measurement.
{"what": "The passage of one Cd atom through monolayer 1H-MoSe₂ with a vacancy of one Mo and all its six Se neighbours.", "series": ["Metals through monolayer 1H-MoSe₂ with a vacancy of one Mo and all its six Se neighbours (the metal changes)", "Cd through openings in monolayer 1H-MoSe₂ (the opening changes)"], "method": "Plane-wave PAW DFT in our DFT code, with a smooth cutoff about 450 eV, Gaussian smearing of 0.01 eV, a dipole correction and a search for lower electronic states at each minimum and top. Structures, and every value that names no other method, are from r²SCAN+rVV10 on Γ alone, at its own lattice constant. The values of HSE06+rVV10, rev-vdW-DF2, RPBE are single points at those structures, and not their own minima or saddles. HSE06's rVV10 has our DFT code's own fitted damping. RPBE has no dispersion. Each value under energies includes the change that r²SCAN+rVV10 gave on a Γ-centred 3×3 k-mesh. The periodic cell is neutral, with one guest, and the sheet free-standing, with no substrate, metal film or field. Energies are static, with no zero-point or thermal terms, and with collinear spin and no spin–orbit coupling.", "search": "The learned potential PET-MAD-S 1.6 proposed the structures: it dropped the atom on up to ten spots of each face (or of one, where they're alike) and put it at 16 random places in the sheet, all within 3.9 Å of the defect's middle. The minima and tops given here were then relaxed in r²SCAN+rVV10, with every atom free and the cell fixed, the tops by a climbing elastic band. The atom was also dropped into the widest channel in r²SCAN+rVV10 itself. The path is the lowest over all those hops, which may be joined through copies by symmetry. Hops that looked far lower than the highest weren't climbed. No path was tried on which the atom stays behind in place of one of the sheet's, so a lower route may exist.", "lab_check": "The barriers are unchecked, as we found no measured one for a metal's passage through a known opening. Against related measurements, mostly on supported sheets or bulk crystals, r²SCAN+rVV10 missed two of our marks. Taking a top under the free atom's energy plus 0.3 eV as passable, it gave 4 of 5 reported outcomes (3 of them inferred with DFT's help), but not the only one that was blocked, Au at bilayer silica. For K on graphene it gave a binding 46% (0.46 eV) stronger, and a height just over 7% lower, than those on graphite, against marks of 25% and 7%. It met our marks on 6 bond lengths in graphene's holes (1.2% off on average; 4 are EXAFS fits of N-doped carbon powders) and on adatoms' sites and magnetism (5 of 6 right, but not Co's site).", "known_errors": "The search can miss a lower path or minimum. A second one, with other random starts and twice the effort, moved 5 of 58 random cases' barriers by over 0.1 eV: one down by 0.4 eV (53%), and four up by 8 to 14%. Another learned potential led DFT to a barrier over 0.1 eV lower in 2 of 27 (by 4 to 5%), and to such a deeper minimum in 1 of 28 (by 7% of its binding). Cells about twice as large moved 10 barriers by 0.05 eV on average (1.5% of their mean, but 45% of the smallest), and their binding energies by up to 7%, though the cases that depend most on the k-mesh weren't among them. In 4 cases VASP, on the same structures, differed by up to 0.02 eV in the barrier (at most 8%) and up to 0.13 eV in the binding energy (29% of that one).", "definitions": "A minimum counts if the guest has pulled none of the sheet's atoms from its place and lies within 4.7 Å of the defect's axis, or else only where no other was found. A landing is the lowest such one that an atom dropped from that side relaxed into, which can lie within the sheet, or at which the proposed paths stopped at over 2.2 Å from the middle on that side, if the way from there has the same top. A barrier is the path's top over that landing, so it leaves out the energy to get away again afterwards. The binding energy is the free atom's and the empty sheet's, less that of the deepest minimum that counts, which needn't lie on the path. A height is over the sheet's middle plane, as that lies about the atom. The solid metal is hcp Cd.", "empty_sheet": {"cell": "Mo26Se48", "unstrained_lattice_constant_A": 3.304, "faces_are_alike": true, "widest_straight_channel_radius_to_the_nuclei_A": 3.23, "cell_moment_muB": {"r²SCAN+rVV10": 4.0, "HSE06+rVV10": 4.0, "rev-vdW-DF2": 0.01, "RPBE": 4.0}, "highest_filled_and_lowest_empty_level_from_the_upper_vacuum_eV": {"r²SCAN+rVV10": [-5.34, -5.01], "HSE06+rVV10": [-5.64, -4.82]}, "about": "This is the lowest form that was found from starts near the plain cut. One whose atoms have hopped to other sites could be lower.", "largest_move_as_the_opening_relaxed_A": 0.41}, "free_atom_moment_muB": {"r²SCAN+rVV10": 0.0, "HSE06+rVV10": 0.0, "rev-vdW-DF2": 0.0, "RPBE": 0.0}, "outcome": "From above the atom relaxes as far as it does from below, so no barrier was found on the way in. What holds it back is the depth of its minimum. In r²SCAN+rVV10 the opening holds the atom 3.3 eV more tightly than the perfect sheet does, so getting away costs more than passing.", "energies": {"barrier_from_above_eV": {"r²SCAN+rVV10": 0.0}, "binding_energy_eV": {"r²SCAN+rVV10": 3.57, "HSE06+rVV10": 3.43, "rev-vdW-DF2": 3.06, "RPBE": 2.58}, "deepest_minimum_over_the_solid_metal_eV": {"r²SCAN+rVV10": -2.24}, "deepest_minimum_over_an_adatom_on_the_perfect_sheet_eV": {"r²SCAN+rVV10": -3.32, "HSE06+rVV10": -3.17, "rev-vdW-DF2": -2.89, "RPBE": -2.73}}, "agreement": {"binding_energy": "The 4 functionals span 0.99 eV (28% of r²SCAN+rVV10's value), and agree on the sign."}, "landing_from_above": {"height_A": -0.0, "nearest_neighbours_A": {"Mo": [3.08, 3.08, 3.11, 3.11, 3.11, 3.11]}, "guest_hirshfeld_moment_muB": 0.03, "guest_bader_charge_e": 0.03, "largest_move_of_a_sheet_atom_A": 0.21, "cell_moment_muB": {"r²SCAN+rVV10": 2.0, "HSE06+rVV10": 2.0, "rev-vdW-DF2": 2.0, "RPBE": 2.0}, "highest_filled_and_lowest_empty_level_from_the_upper_vacuum_eV": {"r²SCAN+rVV10": [-5.4, -5.22], "HSE06+rVV10": [-5.66, -5.25]}}, "structures": {"about": "Cartesian positions in Å, from r²SCAN+rVV10, of the guest and of 24 of the sheet's atoms about its way.", "cell": [[14.866, 8.583, 0.0], [-14.866, 8.583, 0.0], [0.0, 0.0, 17.0]], "empty": ["Mo 3.23 -0.29 0.00", "Se 4.89 -0.98 1.68", "Se 4.89 -0.98 -1.68", "Se -2.96 1.71 1.56", "Se -2.96 1.71 -1.56", "Mo -1.33 2.95 0.00", "Se -1.60 4.72 1.68", "Se -1.60 4.72 -1.68", "Mo 1.36 2.97 0.00", "Se 2.98 1.72 1.58", "Se 2.98 1.72 -1.58", "Se 1.60 4.74 1.69", "Se 1.60 4.74 -1.69", "Mo -1.89 -2.66 0.00", "Se 0.00 -3.44 1.58", "Se 0.00 -3.44 -1.58", "Mo 1.86 -2.65 0.00", "Se 3.29 -3.75 1.69", "Se 3.29 -3.75 -1.68", "Se -3.30 -3.76 1.69", "Se -3.30 -3.76 -1.69", "Se -4.89 -0.98 1.68", "Se -4.89 -0.98 -1.68", "Mo -3.22 -0.32 0.00"], "landing_from_above": ["Cd 0.03 -0.01 0.00", "Mo 3.10 -0.19 0.00", "Se 4.83 -0.94 1.65", "Se 4.83 -0.94 -1.65", "Se -3.02 1.74 1.64", "Se -3.02 1.74 -1.64", "Mo -1.40 2.75 0.00", "Se -1.61 4.64 1.64", "Se -1.61 4.64 -1.64", "Mo 1.40 2.78 0.00", "Se 3.04 1.75 1.63", "Se 3.04 1.75 -1.63", "Se 1.60 4.65 1.65", "Se 1.60 4.65 -1.65", "Mo -1.71 -2.60 0.00", "Se 0.01 -3.51 1.63", "Se 0.01 -3.51 -1.63", "Mo 1.72 -2.59 0.00", "Se 3.22 -3.71 1.65", "Se 3.22 -3.71 -1.65", "Se -3.23 -3.71 1.65", "Se -3.23 -3.71 -1.65", "Se -4.82 -0.93 1.64", "Se -4.82 -0.93 -1.64", "Mo -3.08 -0.16 0.00"]}, "run_times": ["relaxation with r²SCAN+rVV10 in our DFT code (3 atoms): 7 s on 8 vCPUs (AMD EPYC).", "starting structures, relaxed by the learned potential PET-MAD-S 1.6 (74 atoms): 54 s on 4 vCPUs (AMD EPYC).", "r²SCAN+rVV10 relaxations in our DFT code, with searches for lower electronic states, 22 runs (74 to 75 atoms): 1,008 to 3,176 s each on 16 vCPUs (AMD EPYC, AMD EPYC 9755, Intel Xeon).", "a search for resting places and paths, by the learned potential PET-MAD-S 1.6 (75 atoms): 115 s on 8 vCPUs (Intel Xeon).", "single points in our DFT code, with searches for lower electronic states, by r²SCAN+rVV10, rev-vdW-DF2, RPBE, 3 runs (1 to 75 atoms): 18 to 3,727 s each on 16 vCPUs (AMD EPYC, AMD EPYC 9755).", "HSE06+rVV10 single point in our DFT code, started from r²SCAN+rVV10's, with searches for lower electronic states, 2 runs (74 to 75 atoms): 148 to 257 s each on one H100.", "HSE06+rVV10 single point in our DFT code, started from r²SCAN+rVV10's, with searches for lower electronic states (1 atoms): 13 s on one H200.", "r²SCAN+rVV10 relaxation of the solid metal in our DFT code (2 atoms): 8 s on 8 vCPUs (AMD EPYC)."]}